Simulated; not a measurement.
{"formula": "Sr2TbRuO6", "space_group": "P2_1/c", "property": "electronic permittivity and Born charges", "method": {"name": "HSE06 perturbation theory, with the ions held, on the structure from r²SCAN, in its magnetic order", "program": "our DFT code", "known_error": "In our tests of HSE06 on 15 magnetic insulators, beside four in which it gave no value or didn't finish, the electronic permittivity was typically 6% from the measured one, and no crystal's mean error was much over 10%, except in two compounds of Eu, whose values were 20 and 51% too high, but no tested crystal had 4f in the core or had a moment on a 4d or 5d metal."}, "notes": ["The indices and the reflectance, at normal incidence, hold well below the gap and above the vibrations, and the polarisability is by Clausius and Mossotti's relation. A single permittivity is a mean over directions, and the single index and the reflectance follow from the mean electronic permittivity. The principal indices are listed lowest first, and the birefringence is their spread.", "Tensors have x along a and y in the plane of a and b, and a Born tensor is that of the atom at its site's listed position, with a row for each direction of the field. An element's sites are numbered in the structure's order.", "The structure's stability wasn't tested in HSE06.", "The remaining notes are on the crystal's structure and ground state.", "Tb is calculated as trivalent, with its 4f electrons held in the core, so their moment and levels are left out. Its PAW file is pslibrary's, regenerated with an added f projector that was set by agreement with VASP.", "Tb's filled 4f level can really lie above the anions' bands, and narrow the gap greatly.", "r²SCAN can choose the wrong magnetic order, or give one to a crystal that really has none."], "caution": "Some of these results are doubtful; see the notes after them.", "values": {"electronic_permittivity": 4.82, "refractive_index": 2.19, "principal_refractive_indices": [2.187, 2.194, 2.204], "birefringence": 0.017, "reflectance_below_the_gap": 0.14, "electronic_polarisability_Å3_per_formula_unit": 18.4, "electronic_permittivity_tensor": [[4.79, 0, -0.02], [0, 4.81, 0], [-0.02, 0, 4.85]], "born_charges_e": [{"site": "Sr", "mean": 2.49, "tensor": [[2.52, -0.14, -0.11], [-0.17, 2.48, 0.07], [0.06, 0.14, 2.46]]}, {"site": "Tb", "mean": 5.19, "tensor": [[5.17, -0.48, 0.73], [0.4, 5.2, 0.03], [-0.59, 0.17, 5.19]]}, {"site": "Ru", "mean": 6.21, "tensor": [[6.2, -0.21, -0.31], [0.09, 6.21, -0.08], [0.17, -0.06, 6.21]]}, {"site": "O1", "mean": -2.73, "tensor": [[-1.82, -0.01, -0.42], [-0.08, -1.62, 0.13], [-0.34, 0.09, -4.74]]}, {"site": "O2", "mean": -2.73, "tensor": [[-3.44, 1.54, 0.16], [1.48, -3.04, -0.11], [0.26, -0.12, -1.71]]}, {"site": "O3", "mean": -2.73, "tensor": [[-2.94, -1.45, 0.16], [-1.55, -3.53, 0.27], [0.24, 0.31, -1.72]]}]}, "structure": {"cell": {"a": 5.777, "b": 5.828, "c": 9.99, "beta": 124.94}, "sites": [["Sr", "4e", 0.259, 0.0357, 0.7507], ["Tb", "2a", 0, 0, 0], ["Ru", "2d", 0.5, 0, 0.5], ["O", "4e", 0.1931, 0.019, 0.2677], ["O", "4e", 0.2703, 0.698, 0.0386], ["O", "4e", 0.3459, 0.23, 0.0408]], "relaxed_in": "r²SCAN", "starting_structure": "a measured one from the Crystallography Open Database"}, "ground_state": {"method": "r²SCAN", "program": "our DFT code", "energy_above_hull_meV_per_atom": 0, "magnetic_order_without_4f_moments": "antiferromagnetic"}, "notes_on_the_results": {"notes": ["Where the gap without exact exchange is narrow or closed, as it is here, HSE06's electronic permittivity can be far off.", "The remaining notes are on the crystal's structure and ground state.", "Without a U, the gap in r²SCAN of a compound with moments on an open d shell can be several times too narrow.", "The ground state leaves out spin–orbit coupling, which is strong on Ru, and can change or remove the moments, and with them the order and any gap."]}, "run_times": {"this_property": ["Our DFT code, HSE06 single point (20 atoms, 36 k-points, spin-polarised): 8.4 min on 16 vCPUs (AMD EPYC).", "Our DFT code, HSE06 DFPT permittivity and Born charges with their ground state (20 atoms, 36 k-points, spin-polarised): 38 min on 32 vCPUs (AMD EPYC).", "Together these used 22 vCPU-hours."]}}